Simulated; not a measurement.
{"material": "monolayer WSSe (S side down) on TiC(100)", "family": "contacts to monolayer semiconductors", "design": {"channel": "S-down-WSSe", "contact": "TiC", "face": null}, "system": "monolayer WSSe (S side down) on TiC(100)", "channel": "WSSe (S side down)", "contact": "TiC", "contact_structure": "rock salt", "contact_face": "(100)", "method": "One unstrained sheet on a slab of the contact, relaxed in r²SCAN+rVV10 by our DFT code, with 0.1 eV of Gaussian smearing, from a structure that the learned potential PET-MAD had chosen and relaxed. The free sheet's HSE06 band edges, with spin–orbit shifts from r²SCAN in VASP, are placed by the electrostatic potential at the sheet's innermost atoms. The values are the cells' weighted mean.", "check_against_measurements": {"summary": "Against published spectra of 18 monolayers on clean conductors (such as those of Bruix et al.), hole barriers were 0.20 eV off (root mean square, and 0.64 at worst), and the change from one channel to another 0.13 eV off, while three monolayer transistors' electron barriers (Xing et al. and Liu et al.) were 0.16 to 0.63 eV under the calculated ones. The change from one contact to another is much less sure: in those spectra it was 0.23 eV off, no better than predicting no change (0.20), and in devices, mostly of thicker flakes that were calculated as one sheet, it was 0.34 eV off against 0.42, a gain that rests on one laboratory's series, with only 5 of 14 large calculated changes measured at half their size or more. One more measured contact gave no result, as its relaxation didn't settle. A later comparison, with one spectrum each of MoSSe, WSSe, PtTe₂, phosphorene, arsenene and PbI₂ (such as that of Sakano et al.), was worse: their hole barriers were 0.38 eV off (0.73 for phosphorene), and a change of channel 0.41 eV, against 0.73 for predicting none. Beyond those, only the dichalcogenides of Mo and W, PtSe₂, InSe and GaSe were compared. The other properties, the metallic compounds and most of the other contacts weren't.", "properties": {"electron barrier": {"bar": "missed, with an error of 0.23 eV in a change of contact in spectra, against 0.20 for predicting no change, though it met the bar in devices and, over all the spectra, for a change of channel", "least_change_taken_as_resolved": "0.45 eV"}, "hole barrier": {"bar": "missed, with an error of 0.23 eV in a change of contact in spectra, against 0.20 for predicting no change, though it met the bar in devices and, over all the spectra, for a change of channel", "least_change_taken_as_resolved": "0.45 eV"}}, "failed": {"a barrier's change between two contacts, against spectra": "an error in a change of 0.23 eV, against a bar of 0.40 and 0.20 for predicting no change, though it beat that against devices"}}, "limits": "This is an ideal, clean and static contact to an undoped sheet, unlike a metal that is evaporated straight onto one. The free sheet's edges are moved rigidly, which leaves out the contact's screening of the gap and the mixing of their states. Barriers read from transistors can be far lower. Only pure Fe, Co and Ni have spin, and no charge density wave is looked for, though a contact's free top layer can relax into one. The sheet can shift one thin slab's work function by up to about 0.3 eV.", "notes": ["its edges are moved with the potential at its middle, so once carriers enter a band that lies on one side, the barriers can be off by about 0.3 eV"], "definitions": "The electron barrier is the sheet's conduction edge less the Fermi level, and the hole barrier the Fermi level less its valence edge. The spacing is between the two facing planes of atoms. The work of separation parts the two without letting either relax.", "free_sheet": {"structure": "Janus 2H", "lattice_A": [3.233, 3.233], "ionisation_energy_eV": 5.964, "electron_affinity_eV": 4.034}, "values": {"electron_barrier_eV": 0.593, "hole_barrier_eV": 1.337, "work_function_of_slab_underside_eV": 4.674, "vacuum_level_change_on_adding_sheet_eV": -0.742, "rigid_work_of_separation_J_per_m2": 0.44, "spacing_between_outer_planes_A": 3.113}, "cells": [{"contact_thickness": "5 planes", "contact_strains": [0.0391, -0.0001], "area_A2": 135.78, "weight": 0.5, "values": {"electron_barrier_eV": 0.627, "hole_barrier_eV": 1.303, "work_function_of_slab_underside_eV": 4.705, "vacuum_level_change_on_adding_sheet_eV": -0.738, "rigid_work_of_separation_J_per_m2": 0.44, "spacing_between_outer_planes_A": 3.114}, "largest_force_eV_per_A": 0.008, "structure_from_learned_potential": {"cell_A": [[-4.849, -8.4, 0.0], [11.315, -8.4, 0.0], [0.0, 0.0, 28.962]], "symbols": ["W", "S", "Se", "W", "S", "Se", "W", "S", "Se", "W", "S", "Se", "W", "S", "Se", "W", "S", "Se", "W", "S", "Se", "W", "S", "Se", "W", "S", "Se", "W", "S", "Se", "W", "S", "Se", "W", "S", "Se", "W", "S", "Se", "W", "S", "Se", "W", "S", "Se", "Ti", "Ti", "Ti", "Ti", "Ti", "Ti", "Ti", "Ti", "Ti", "Ti", "Ti", "Ti", "Ti", "Ti", "C", "C", "C", "C", "C", "C", "C", "C", "C", "C", "C", "C", "C", "C", "Ti", "Ti", "Ti", "Ti", "Ti", "Ti", "Ti", "Ti", "Ti", "Ti", "Ti", "Ti", "Ti", "Ti", "C", "C", "C", "C", "C", "C", "C", "C", "C", "C", "C", "C", "C", "C", "Ti", "Ti", "Ti", "Ti", "Ti", "Ti", "Ti", "Ti", "Ti", "Ti", "Ti", "Ti", "Ti", "Ti", "C", "C", "C", "C", "C", "C", "C", "C", "C", "C", "C", "C", "C", "C", "Ti", "Ti", "Ti", "Ti", "Ti", "Ti", "Ti", "Ti", "Ti", "Ti", "Ti", "Ti", "Ti", "Ti", "C", "C", "C", "C", "C", "C", "C", "C", "C", "C", "C", "C", "C", "C", "Ti", "Ti", "Ti", "Ti", "Ti", "Ti", "Ti", "Ti", "Ti", "Ti", "Ti", "Ti", "Ti", "Ti", "C", "C", "C", "C", "C", "C", "C", "C", "C", "C", "C", "C", "C", "C"], "positions_A": [[-0.179, -11.717, 20.163], [-0.173, -9.828, 18.67], [-0.136, -9.861, 21.884], [-1.772, -8.906, 20.231], [-1.78, -7.034, 18.702], [-1.757, -7.054, 21.933], [-3.405, -6.142, 20.251], [-3.418, -4.286, 18.726], [-3.434, -4.279, 21.95], [4.665, -14.564, 20.207], [4.658, -12.715, 18.661], [4.631, -12.685, 21.896], [3.042, -11.751, 20.161], [3.072, -9.882, 18.647], [3.059, -9.871, 21.858], [1.459, -8.91, 20.167], [1.451, -7.03, 18.629], [1.486, -7.054, 21.87], [-0.156, -6.111, 20.209], [-0.193, -4.222, 18.713], [-0.152, -4.272, 21.941], [-1.8, -3.346, 20.269], [-1.771, -1.498, 18.754], [-1.804, -1.472, 21.962], [6.269, -11.766, 20.223], [6.316, -9.924, 18.693], [6.26, -9.879, 21.906], [4.682, -8.943, 20.167], [4.695, -7.087, 18.602], [4.68, -7.064, 21.846], [3.074, -6.115, 20.141], [3.027, -4.212, 18.642], [3.087, -4.272, 21.878], [1.444, -3.313, 20.23], [1.448, -1.432, 18.737], [1.474, -1.461, 21.948], [-0.168, -0.537, 20.274], [-0.155, 1.302, 18.719], [-0.188, 1.337, 21.948], [7.906, -8.96, 20.232], [7.934, -7.132, 18.655], [7.878, -7.07, 21.895], [6.294, -6.149, 20.142], [6.264, -4.269, 18.615], [6.28, -4.28, 21.851], [-1.732, -9.006, 15.532], [-1.156, -6.008, 15.536], [-0.572, -3.007, 15.538], [0.001, 0.004, 15.535], [1.384, -9.604, 15.532], [1.955, -6.606, 15.551], [2.553, -3.613, 15.548], [3.943, -13.193, 15.544], [4.502, -10.193, 15.532], [5.074, -7.195, 15.56], [5.675, -4.205, 15.554], [7.051, -13.796, 15.534], [7.621, -10.794, 15.532], [8.195, -7.787, 15.549], [9.463, -9.583, 15.587], [5.187, -14.981, 15.589], [5.786, -11.982, 15.589], [6.347, -8.974, 15.588], [1.262, -1.813, 15.586], [-3.017, -7.202, 15.585], [8.906, -12.596, 15.588], [3.815, -5.406, 15.595], [-0.466, -10.816, 15.588], [0.102, -7.809, 15.586], [0.704, -4.815, 15.59], [6.928, -5.987, 15.593], [2.661, -11.396, 15.589], [3.225, -8.392, 15.588], [1.27, -1.8, 13.455], [-3.002, -7.2, 13.455], [8.891, -12.599, 13.455], [9.468, -9.6, 13.455], [-0.462, -10.799, 13.455], [0.116, -7.8, 13.455], [0.693, -4.8, 13.455], [6.928, -6.0, 13.455], [2.656, -11.399, 13.455], [3.233, -8.4, 13.455], [3.81, -5.4, 13.455], [5.196, -14.999, 13.455], [5.773, -11.999, 13.455], [6.35, -9.0, 13.455], [7.621, -10.799, 13.471], [8.198, -7.8, 13.471], [3.926, -13.199, 13.471], [4.503, -10.2, 13.471], [-0.577, -3.0, 13.471], [11.316, -8.4, 13.471], [7.043, -13.799, 13.471], [1.963, -6.6, 13.471], [2.54, -3.6, 13.471], [-1.732, -9.0, 13.471], [-1.155, -6.0, 13.471], [5.08, -7.2, 13.471], [5.658, -4.2, 13.471], [1.386, -9.6, 13.471], [-0.577, -3.0, 11.308], [-4.85, -8.4, 11.308], [7.043, -13.799, 11.308], [7.621, -10.799, 11.308], [2.54, -3.6, 11.308], [-1.732, -9.0, 11.308], [-1.155, -6.0, 11.308], [5.08, -7.2, 11.308], [5.658, -4.2, 11.308], [1.386, -9.6, 11.308], [1.963, -6.6, 11.308], [8.198, -7.8, 11.308], [3.926, -13.199, 11.308], [4.503, -10.2, 11.308], [5.773, -11.999, 11.306], [6.35, -9.0, 11.306], [6.928, -6.0, 11.306], [2.656, -11.399, 11.306], [8.891, -12.599, 11.306], [9.468, -9.6, 11.306], [5.196, -14.999, 11.306], [0.116, -7.8, 11.306], [0.693, -4.8, 11.306], [1.27, -1.8, 11.306], [-3.002, -7.2, 11.306], [3.233, -8.4, 11.306], [3.81, -5.4, 11.306], [-0.462, -10.799, 11.306], [8.891, -12.599, 9.166], [9.468, -9.6, 9.166], [5.196, -14.999, 9.166], [5.773, -11.999, 9.166], [0.693, -4.8, 9.166], [1.27, -1.8, 9.166], [-3.002, -7.2, 9.166], [3.233, -8.4, 9.166], [3.81, -5.4, 9.166], [-0.462, -10.799, 9.166], [0.116, -7.8, 9.166], [6.35, -9.0, 9.166], [6.928, -6.0, 9.166], [2.656, -11.399, 9.166], [3.926, -13.199, 9.157], [4.503, -10.2, 9.157], [5.08, -7.2, 9.157], [5.658, -4.2, 9.157], [7.043, -13.799, 9.157], [7.621, -10.799, 9.157], [8.198, -7.8, 9.157], [-1.732, -9.0, 9.157], [-1.155, -6.0, 9.157], [-0.577, -3.0, 9.157], [11.316, -8.4, 9.157], [1.386, -9.6, 9.157], [1.963, -6.6, 9.157], [2.54, -3.6, 9.157], [7.043, -13.799, 7.093], [7.621, -10.799, 7.093], [8.198, -7.8, 7.093], [3.926, -13.199, 7.093], [-1.155, -6.0, 7.093], [-0.577, -3.0, 7.093], [11.316, -8.4, 7.093], [1.386, -9.6, 7.093], [1.963, -6.6, 7.093], [2.54, -3.6, 7.093], [-1.732, -9.0, 7.093], [4.503, -10.2, 7.093], [5.08, -7.2, 7.093], [5.658, -4.2, 7.093], [6.928, -6.0, 7.0], [2.656, -11.399, 7.0], [3.233, -8.4, 7.0], [3.81, -5.4, 7.0], [5.196, -14.999, 7.0], [5.773, -11.999, 7.0], [6.35, -9.0, 7.0], [1.27, -1.8, 7.0], [-3.002, -7.2, 7.0], [8.891, -12.599, 7.0], [9.468, -9.6, 7.0], [-0.462, -10.799, 7.0], [0.116, -7.8, 7.0], [0.693, -4.8, 7.0]]}, "structure_after_dft": {"cell_A": [[-4.849, -8.4, 0.0], [11.315, -8.4, 0.0], [0.0, 0.0, 28.962]], "symbols": ["W", "S", "Se", "W", "S", "Se", "W", "S", "Se", "W", "S", "Se", "W", "S", "Se", "W", "S", "Se", "W", "S", "Se", "W", "S", "Se", "W", "S", "Se", "W", "S", "Se", "W", "S", "Se", "W", "S", "Se", "W", "S", "Se", "W", "S", "Se", "W", "S", "Se", "Ti", "Ti", "Ti", "Ti", "Ti", "Ti", "Ti", "Ti", "Ti", "Ti", "Ti", "Ti", "Ti", "Ti", "C", "C", "C", "C", "C", "C", "C", "C", "C", "C", "C", "C", "C", "C", "Ti", "Ti", "Ti", "Ti", "Ti", "Ti", "Ti", "Ti", "Ti", "Ti", "Ti", "Ti", "Ti", "Ti", "C", "C", "C", "C", "C", "C", "C", "C", "C", "C", "C", "C", "C", "C", "Ti", "Ti", "Ti", "Ti", "Ti", "Ti", "Ti", "Ti", "Ti", "Ti", "Ti", "Ti", "Ti", "Ti", "C", "C", "C", "C", "C", "C", "C", "C", "C", "C", "C", "C", "C", "C", "Ti", "Ti", "Ti", "Ti", "Ti", "Ti", "Ti", "Ti", "Ti", "Ti", "Ti", "Ti", "Ti", "Ti", "C", "C", "C", "C", "C", "C", "C", "C", "C", "C", "C", "C", "C", "C", "Ti", "Ti", "Ti", "Ti", "Ti", "Ti", "Ti", "Ti", "Ti", "Ti", "Ti", "Ti", "Ti", "Ti", "C", "C", "C", "C", "C", "C", "C", "C", "C", "C", "C", "C", "C", "C"], "positions_A": [[-0.177, -11.715, 20.167], [-0.183, -9.831, 18.666], [-0.133, -9.862, 21.887], [-1.776, -8.915, 20.234], [-1.784, -7.04, 18.705], [-1.756, -7.057, 21.936], [-3.403, -6.142, 20.256], [-3.413, -4.286, 18.726], [-3.435, -4.276, 21.956], [4.676, -14.559, 20.212], [4.671, -12.707, 18.66], [4.634, -12.678, 21.896], [3.048, -11.742, 20.161], [3.074, -9.877, 18.634], [3.065, -9.869, 21.857], [1.461, -8.916, 20.163], [1.451, -7.029, 18.63], [1.49, -7.058, 21.865], [-0.156, -6.113, 20.213], [-0.196, -4.225, 18.713], [-0.157, -4.272, 21.945], [-1.802, -3.342, 20.275], [-1.773, -1.495, 18.749], [-1.806, -1.472, 21.971], [6.276, -11.758, 20.228], [6.323, -9.915, 18.685], [6.264, -9.874, 21.909], [4.688, -8.944, 20.163], [4.702, -7.08, 18.6], [4.687, -7.064, 21.838], [3.08, -6.114, 20.144], [3.026, -4.212, 18.641], [3.088, -4.272, 21.878], [1.441, -3.315, 20.237], [1.437, -1.442, 18.738], [1.472, -1.464, 21.958], [-0.171, -0.543, 20.279], [-0.151, 1.299, 18.719], [-0.186, 1.336, 21.952], [7.911, -8.959, 20.233], [7.944, -7.123, 18.652], [7.885, -7.067, 21.892], [6.303, -6.144, 20.143], [6.271, -4.262, 18.61], [6.285, -4.276, 21.847], [-1.732, -9.007, 15.51], [-1.162, -6.007, 15.517], [-0.574, -3.006, 15.518], [-0.001, 0.007, 15.517], [1.383, -9.605, 15.512], [1.948, -6.609, 15.535], [2.551, -3.616, 15.533], [3.94, -13.191, 15.527], [4.498, -10.194, 15.514], [5.068, -7.196, 15.543], [5.674, -4.205, 15.538], [7.048, -13.793, 15.514], [7.618, -10.791, 15.513], [8.192, -7.784, 15.534], [9.467, -9.589, 15.599], [5.195, -14.984, 15.6], [5.788, -11.986, 15.596], [6.348, -8.985, 15.6], [1.266, -1.809, 15.598], [-3.012, -7.202, 15.596], [8.902, -12.599, 15.596], [3.81, -5.409, 15.606], [-0.462, -10.813, 15.598], [0.102, -7.814, 15.598], [0.695, -4.815, 15.601], [6.93, -5.99, 15.606], [2.664, -11.397, 15.598], [3.225, -8.401, 15.6], [1.27, -1.8, 13.44], [-3.002, -7.2, 13.44], [8.891, -12.599, 13.44], [9.468, -9.6, 13.44], [-0.462, -10.799, 13.44], [0.116, -7.8, 13.44], [0.693, -4.8, 13.44], [6.928, -6.0, 13.44], [2.656, -11.399, 13.44], [3.233, -8.4, 13.44], [3.81, -5.4, 13.44], [5.196, -14.999, 13.44], [5.773, -11.999, 13.44], [6.35, -9.0, 13.44], [7.621, -10.799, 13.464], [8.198, -7.8, 13.464], [3.926, -13.199, 13.464], [4.503, -10.2, 13.464], [-0.577, -3.0, 13.464], [11.316, -8.4, 13.464], [7.043, -13.799, 13.464], [1.963, -6.6, 13.464], [2.54, -3.6, 13.464], [-1.732, -9.0, 13.464], [-1.155, -6.0, 13.464], [5.08, -7.2, 13.464], [5.658, -4.2, 13.464], [1.386, -9.6, 13.464], [-0.577, -3.0, 11.31], [-4.85, -8.4, 11.31], [7.043, -13.799, 11.31], [7.621, -10.799, 11.31], [2.54, -3.6, 11.31], [-1.732, -9.0, 11.31], [-1.155, -6.0, 11.31], [5.08, -7.2, 11.31], [5.658, -4.2, 11.31], [1.386, -9.6, 11.31], [1.963, -6.6, 11.31], [8.198, -7.8, 11.31], [3.926, -13.199, 11.31], [4.503, -10.2, 11.31], [5.773, -11.999, 11.308], [6.35, -9.0, 11.308], [6.928, -6.0, 11.308], [2.656, -11.399, 11.308], [8.891, -12.599, 11.308], [9.468, -9.6, 11.308], [5.196, -14.999, 11.308], [0.116, -7.8, 11.308], [0.693, -4.8, 11.308], [1.27, -1.8, 11.308], [-3.002, -7.2, 11.308], [3.233, -8.4, 11.308], [3.81, -5.4, 11.308], [-0.462, -10.799, 11.308], [8.891, -12.599, 9.18], [9.468, -9.6, 9.18], [5.196, -14.999, 9.18], [5.773, -11.999, 9.18], [0.693, -4.8, 9.18], [1.27, -1.8, 9.18], [-3.002, -7.2, 9.18], [3.233, -8.4, 9.18], [3.81, -5.4, 9.18], [-0.462, -10.799, 9.18], [0.116, -7.8, 9.18], [6.35, -9.0, 9.18], [6.928, -6.0, 9.18], [2.656, -11.399, 9.18], [3.926, -13.199, 9.156], [4.503, -10.2, 9.156], [5.08, -7.2, 9.156], [5.658, -4.2, 9.156], [7.043, -13.799, 9.156], [7.621, -10.799, 9.156], [8.198, -7.8, 9.156], [-1.732, -9.0, 9.156], [-1.155, -6.0, 9.156], [-0.577, -3.0, 9.156], [11.316, -8.4, 9.156], [1.386, -9.6, 9.156], [1.963, -6.6, 9.156], [2.54, -3.6, 9.156], [7.043, -13.799, 7.103], [7.621, -10.799, 7.103], [8.198, -7.8, 7.103], [3.926, -13.199, 7.103], [-1.155, -6.0, 7.103], [-0.577, -3.0, 7.103], [11.316, -8.4, 7.103], [1.386, -9.6, 7.103], [1.963, -6.6, 7.103], [2.54, -3.6, 7.103], [-1.732, -9.0, 7.103], [4.503, -10.2, 7.103], [5.08, -7.2, 7.103], [5.658, -4.2, 7.103], [6.928, -6.0, 7.008], [2.656, -11.399, 7.008], [3.233, -8.4, 7.008], [3.81, -5.4, 7.008], [5.196, -14.999, 7.008], [5.773, -11.999, 7.008], [6.35, -9.0, 7.008], [1.27, -1.8, 7.008], [-3.002, -7.2, 7.008], [8.891, -12.599, 7.008], [9.468, -9.6, 7.008], [-0.462, -10.799, 7.008], [0.116, -7.8, 7.008], [0.693, -4.8, 7.008]]}}, {"contact_thickness": "6 planes", "contact_strains": [0.0391, -0.0001], "area_A2": 135.78, "weight": 0.5, "values": {"electron_barrier_eV": 0.558, "hole_barrier_eV": 1.372, "work_function_of_slab_underside_eV": 4.643, "vacuum_level_change_on_adding_sheet_eV": -0.745, "rigid_work_of_separation_J_per_m2": 0.44, "spacing_between_outer_planes_A": 3.111}, "largest_force_eV_per_A": 0.009, "structure_from_learned_potential": {"cell_A": [[-4.849, -8.4, 0.0], [11.315, -8.4, 0.0], [0.0, 0.0, 31.118]], "symbols": ["W", "S", "Se", "W", "S", "Se", "W", "S", "Se", "W", "S", "Se", "W", "S", "Se", "W", "S", "Se", "W", "S", "Se", "W", "S", "Se", "W", "S", "Se", "W", "S", "Se", "W", "S", "Se", "W", "S", "Se", "W", "S", "Se", "W", "S", "Se", "W", "S", "Se", "Ti", "Ti", "Ti", "Ti", "Ti", "Ti", "Ti", "Ti", "Ti", "Ti", "Ti", "Ti", "Ti", "Ti", "C", "C", "C", "C", "C", "C", "C", "C", "C", "C", "C", "C", "C", "C", "Ti", "Ti", "Ti", "Ti", "Ti", "Ti", "Ti", "Ti", "Ti", "Ti", "Ti", "Ti", "Ti", "Ti", "C", "C", "C", "C", "C", "C", "C", "C", "C", "C", "C", "C", "C", "C", "Ti", "Ti", "Ti", "Ti", "Ti", "Ti", "Ti", "Ti", "Ti", "Ti", "Ti", "Ti", "Ti", "Ti", "C", "C", "C", "C", "C", "C", "C", "C", "C", "C", "C", "C", "C", "C", "Ti", "Ti", "Ti", "Ti", "Ti", "Ti", "Ti", "Ti", "Ti", "Ti", "Ti", "Ti", "Ti", "Ti", "C", "C", "C", "C", "C", "C", "C", "C", "C", "C", "C", "C", "C", "C", "Ti", "Ti", "Ti", "Ti", "Ti", "Ti", "Ti", "Ti", "Ti", "Ti", "Ti", "Ti", "Ti", "Ti", "C", "C", "C", "C", "C", "C", "C", "C", "C", "C", "C", "C", "C", "C", "Ti", "Ti", "Ti", "Ti", "Ti", "Ti", "Ti", "Ti", "Ti", "Ti", "Ti", "Ti", "Ti", "Ti", "C", "C", "C", "C", "C", "C", "C", "C", "C", "C", "C", "C", "C", "C"], "positions_A": [[3.054, -17.352, 22.387], [3.081, -15.525, 20.809], [3.026, -15.462, 24.049], [1.441, -14.542, 22.296], [1.411, -12.662, 20.769], [1.426, -12.674, 24.005], [-0.182, -11.71, 22.318], [-0.175, -9.821, 20.824], [-0.138, -9.853, 24.038], [7.907, -20.103, 22.383], [7.911, -18.222, 20.891], [7.939, -18.252, 24.102], [6.296, -17.329, 22.428], [6.308, -15.49, 20.873], [6.276, -15.454, 24.102], [4.662, -14.556, 22.362], [4.654, -12.708, 20.816], [4.626, -12.678, 24.051], [3.038, -11.744, 22.317], [3.07, -9.875, 20.801], [3.056, -9.864, 24.013], [1.457, -8.903, 22.32], [1.449, -7.023, 20.782], [1.484, -7.046, 24.022], [9.542, -17.298, 22.385], [9.533, -15.425, 20.855], [9.557, -15.445, 24.086], [7.908, -14.533, 22.405], [7.894, -12.676, 20.881], [7.878, -12.671, 24.106], [6.265, -11.758, 22.378], [6.313, -9.917, 20.848], [6.258, -9.871, 24.062], [4.68, -8.937, 22.322], [4.693, -7.081, 20.756], [4.676, -7.056, 23.999], [3.072, -6.108, 22.293], [3.024, -4.204, 20.795], [3.083, -4.265, 24.031], [11.157, -14.502, 22.361], [11.119, -12.612, 20.866], [11.16, -12.663, 24.095], [9.512, -11.737, 22.424], [9.542, -9.889, 20.91], [9.51, -9.864, 24.118], [-1.733, -9.006, 17.686], [-1.156, -6.008, 17.69], [-0.572, -3.008, 17.692], [0.0, 0.004, 17.689], [1.384, -9.604, 17.685], [1.955, -6.606, 17.705], [2.553, -3.614, 17.702], [3.943, -13.193, 17.698], [4.502, -10.192, 17.686], [5.074, -7.194, 17.714], [5.675, -4.205, 17.707], [7.051, -13.796, 17.687], [7.621, -10.794, 17.686], [8.195, -7.786, 17.703], [9.462, -9.583, 17.742], [5.187, -14.98, 17.744], [5.788, -11.982, 17.744], [6.348, -8.974, 17.743], [1.26, -1.814, 17.741], [-3.018, -7.203, 17.74], [8.908, -12.598, 17.743], [3.815, -5.406, 17.75], [-0.466, -10.816, 17.743], [0.101, -7.81, 17.741], [0.705, -4.816, 17.745], [6.928, -5.986, 17.748], [2.662, -11.396, 17.744], [3.225, -8.392, 17.743], [1.27, -1.8, 15.606], [-3.002, -7.2, 15.606], [8.891, -12.599, 15.606], [9.468, -9.6, 15.606], [-0.462, -10.799, 15.606], [0.116, -7.8, 15.606], [0.693, -4.8, 15.606], [6.928, -6.0, 15.606], [2.656, -11.399, 15.606], [3.233, -8.4, 15.606], [3.81, -5.4, 15.606], [5.196, -14.999, 15.606], [5.773, -11.999, 15.606], [6.35, -9.0, 15.606], [7.621, -10.799, 15.626], [8.198, -7.8, 15.626], [3.926, -13.199, 15.626], [4.503, -10.2, 15.626], [-0.577, -3.0, 15.626], [11.316, -8.4, 15.626], [7.043, -13.799, 15.626], [1.963, -6.6, 15.626], [2.54, -3.6, 15.626], [-1.732, -9.0, 15.626], [-1.155, -6.0, 15.626], [5.08, -7.2, 15.626], [5.658, -4.2, 15.626], [1.386, -9.6, 15.626], [-0.577, -3.0, 13.463], [-4.85, -8.4, 13.463], [7.043, -13.799, 13.463], [7.621, -10.799, 13.463], [2.54, -3.6, 13.463], [-1.732, -9.0, 13.463], [-1.155, -6.0, 13.463], [5.08, -7.2, 13.463], [5.658, -4.2, 13.463], [1.386, -9.6, 13.463], [1.963, -6.6, 13.463], [8.198, -7.8, 13.463], [3.926, -13.199, 13.463], [4.503, -10.2, 13.463], [5.773, -11.999, 13.465], [6.35, -9.0, 13.465], [6.928, -6.0, 13.465], [2.656, -11.399, 13.465], [8.891, -12.599, 13.465], [9.468, -9.6, 13.465], [5.196, -14.999, 13.465], [0.116, -7.8, 13.465], [0.693, -4.8, 13.465], [1.27, -1.8, 13.465], [-3.002, -7.2, 13.465], [3.233, -8.4, 13.465], [3.81, -5.4, 13.465], [-0.462, -10.799, 13.465], [8.891, -12.599, 11.309], [9.468, -9.6, 11.309], [5.196, -14.999, 11.309], [5.773, -11.999, 11.309], [0.693, -4.8, 11.309], [1.27, -1.8, 11.309], [-3.002, -7.2, 11.309], [3.233, -8.4, 11.309], [3.81, -5.4, 11.309], [-0.462, -10.799, 11.309], [0.116, -7.8, 11.309], [6.35, -9.0, 11.309], [6.928, -6.0, 11.309], [2.656, -11.399, 11.309], [3.926, -13.199, 11.306], [4.503, -10.2, 11.306], [5.08, -7.2, 11.306], [5.658, -4.2, 11.306], [7.043, -13.799, 11.306], [7.621, -10.799, 11.306], [8.198, -7.8, 11.306], [-1.732, -9.0, 11.306], [-1.155, -6.0, 11.306], [-0.577, -3.0, 11.306], [11.316, -8.4, 11.306], [1.386, -9.6, 11.306], [1.963, -6.6, 11.306], [2.54, -3.6, 11.306], [7.043, -13.799, 9.169], [7.621, -10.799, 9.169], [8.198, -7.8, 9.169], [3.926, -13.199, 9.169], [-1.155, -6.0, 9.169], [-0.577, -3.0, 9.169], [11.316, -8.4, 9.169], [1.386, -9.6, 9.169], [1.963, -6.6, 9.169], [2.54, -3.6, 9.169], [-1.732, -9.0, 9.169], [4.503, -10.2, 9.169], [5.08, -7.2, 9.169], [5.658, -4.2, 9.169], [6.928, -6.0, 9.156], [2.656, -11.399, 9.156], [3.233, -8.4, 9.156], [3.81, -5.4, 9.156], [5.196, -14.999, 9.156], [5.773, -11.999, 9.156], [6.35, -9.0, 9.156], [1.27, -1.8, 9.156], [-3.002, -7.2, 9.156], [8.891, -12.599, 9.156], [9.468, -9.6, 9.156], [-0.462, -10.799, 9.156], [0.116, -7.8, 9.156], [0.693, -4.8, 9.156], [5.196, -14.999, 7.093], [5.773, -11.999, 7.093], [6.35, -9.0, 7.093], [6.928, -6.0, 7.093], [-3.002, -7.2, 7.093], [8.891, -12.599, 7.093], [9.468, -9.6, 7.093], [-0.462, -10.799, 7.093], [0.116, -7.8, 7.093], [0.693, -4.8, 7.093], [1.27, -1.8, 7.093], [2.656, -11.399, 7.093], [3.233, -8.4, 7.093], [3.81, -5.4, 7.093], [5.08, -7.2, 7.0], [5.658, -4.2, 7.0], [1.386, -9.6, 7.0], [1.963, -6.6, 7.0], [8.198, -7.8, 7.0], [3.926, -13.199, 7.0], [4.503, -10.2, 7.0], [-0.577, -3.0, 7.0], [11.316, -8.4, 7.0], [7.043, -13.799, 7.0], [7.621, -10.799, 7.0], [2.54, -3.6, 7.0], [-1.732, -9.0, 7.0], [-1.155, -6.0, 7.0]]}, "structure_after_dft": {"cell_A": [[-4.849, -8.4, 0.0], [11.315, -8.4, 0.0], [0.0, 0.0, 31.118]], "symbols": ["W", "S", "Se", "W", "S", "Se", "W", "S", "Se", "W", "S", "Se", "W", "S", "Se", "W", "S", "Se", "W", "S", "Se", "W", "S", "Se", "W", "S", "Se", "W", "S", "Se", "W", "S", "Se", "W", "S", "Se", "W", "S", "Se", "W", "S", "Se", "W", "S", "Se", "Ti", "Ti", "Ti", "Ti", "Ti", "Ti", "Ti", "Ti", "Ti", "Ti", "Ti", "Ti", "Ti", "Ti", "C", "C", "C", "C", "C", "C", "C", "C", "C", "C", "C", "C", "C", "C", "Ti", "Ti", "Ti", "Ti", "Ti", "Ti", "Ti", "Ti", "Ti", "Ti", "Ti", "Ti", "Ti", "Ti", "C", "C", "C", "C", "C", "C", "C", "C", "C", "C", "C", "C", "C", "C", "Ti", "Ti", "Ti", "Ti", "Ti", "Ti", "Ti", "Ti", "Ti", "Ti", "Ti", "Ti", "Ti", "Ti", "C", "C", "C", "C", "C", "C", "C", "C", "C", "C", "C", "C", "C", "C", "Ti", "Ti", "Ti", "Ti", "Ti", "Ti", "Ti", "Ti", "Ti", "Ti", "Ti", "Ti", "Ti", "Ti", "C", "C", "C", "C", "C", "C", "C", "C", "C", "C", "C", "C", "C", "C", "Ti", "Ti", "Ti", "Ti", "Ti", "Ti", "Ti", "Ti", "Ti", "Ti", "Ti", "Ti", "Ti", "Ti", "C", "C", "C", "C", "C", "C", "C", "C", "C", "C", "C", "C", "C", "C", "Ti", "Ti", "Ti", "Ti", "Ti", "Ti", "Ti", "Ti", "Ti", "Ti", "Ti", "Ti", "Ti", "Ti", "C", "C", "C", "C", "C", "C", "C", "C", "C", "C", "C", "C", "C", "C"], "positions_A": [[3.059, -17.35, 22.378], [3.092, -15.514, 20.797], [3.033, -15.458, 24.037], [1.451, -14.535, 22.288], [1.419, -12.654, 20.755], [1.433, -12.667, 23.992], [-0.18, -11.707, 22.311], [-0.185, -9.824, 20.81], [-0.136, -9.854, 24.031], [7.904, -20.106, 22.38], [7.9, -18.234, 20.881], [7.936, -18.255, 24.101], [6.293, -17.334, 22.422], [6.312, -15.492, 20.863], [6.278, -15.455, 24.096], [4.673, -14.551, 22.356], [4.668, -12.699, 20.805], [4.632, -12.67, 24.04], [3.046, -11.735, 22.306], [3.072, -9.869, 20.779], [3.062, -9.861, 24.002], [1.458, -8.908, 22.307], [1.449, -7.021, 20.774], [1.487, -7.05, 24.009], [9.536, -17.306, 22.377], [9.529, -15.432, 20.848], [9.557, -15.449, 24.079], [7.91, -14.534, 22.399], [7.9, -12.677, 20.869], [7.879, -12.668, 24.1], [6.273, -11.75, 22.372], [6.32, -9.906, 20.83], [6.262, -9.867, 24.054], [4.685, -8.936, 22.308], [4.7, -7.072, 20.745], [4.684, -7.056, 23.984], [3.077, -6.107, 22.288], [3.025, -4.205, 20.784], [3.085, -4.264, 24.022], [11.157, -14.505, 22.356], [11.117, -12.617, 20.856], [11.156, -12.664, 24.088], [9.511, -11.734, 22.418], [9.539, -9.886, 20.893], [9.508, -9.864, 24.115], [-1.732, -9.007, 17.654], [-1.162, -6.007, 17.661], [-0.574, -3.007, 17.662], [-0.001, 0.007, 17.66], [1.383, -9.605, 17.655], [1.948, -6.609, 17.678], [2.551, -3.616, 17.677], [3.94, -13.191, 17.671], [4.498, -10.194, 17.657], [5.068, -7.195, 17.687], [5.674, -4.205, 17.682], [7.047, -13.793, 17.658], [7.618, -10.792, 17.657], [8.192, -7.784, 17.678], [9.467, -9.59, 17.749], [5.195, -14.984, 17.749], [5.788, -11.986, 17.745], [6.349, -8.986, 17.75], [1.267, -1.808, 17.748], [-3.012, -7.202, 17.745], [8.901, -12.599, 17.745], [3.81, -5.408, 17.756], [-0.462, -10.812, 17.748], [0.102, -7.814, 17.746], [0.695, -4.815, 17.751], [6.929, -5.99, 17.755], [2.664, -11.397, 17.747], [3.225, -8.401, 17.75], [1.27, -1.8, 15.584], [-3.002, -7.2, 15.584], [8.891, -12.599, 15.584], [9.468, -9.6, 15.584], [-0.462, -10.799, 15.584], [0.116, -7.8, 15.584], [0.693, -4.8, 15.584], [6.928, -6.0, 15.584], [2.656, -11.399, 15.584], [3.233, -8.4, 15.584], [3.81, -5.4, 15.584], [5.196, -14.999, 15.584], [5.773, -11.999, 15.584], [6.35, -9.0, 15.584], [7.621, -10.799, 15.611], [8.198, -7.8, 15.611], [3.926, -13.199, 15.611], [4.503, -10.2, 15.611], [-0.577, -3.0, 15.611], [11.316, -8.4, 15.611], [7.043, -13.799, 15.611], [1.963, -6.6, 15.611], [2.54, -3.6, 15.611], [-1.732, -9.0, 15.611], [-1.155, -6.0, 15.611], [5.08, -7.2, 15.611], [5.658, -4.2, 15.611], [1.386, -9.6, 15.611], [-0.577, -3.0, 13.456], [-4.85, -8.4, 13.456], [7.043, -13.799, 13.456], [7.621, -10.799, 13.456], [2.54, -3.6, 13.456], [-1.732, -9.0, 13.456], [-1.155, -6.0, 13.456], [5.08, -7.2, 13.456], [5.658, -4.2, 13.456], [1.386, -9.6, 13.456], [1.963, -6.6, 13.456], [8.198, -7.8, 13.456], [3.926, -13.199, 13.456], [4.503, -10.2, 13.456], [5.773, -11.999, 13.467], [6.35, -9.0, 13.467], [6.928, -6.0, 13.467], [2.656, -11.399, 13.467], [8.891, -12.599, 13.467], [9.468, -9.6, 13.467], [5.196, -14.999, 13.467], [0.116, -7.8, 13.467], [0.693, -4.8, 13.467], [1.27, -1.8, 13.467], [-3.002, -7.2, 13.467], [3.233, -8.4, 13.467], [3.81, -5.4, 13.467], [-0.462, -10.799, 13.467], [8.891, -12.599, 11.322], [9.468, -9.6, 11.322], [5.196, -14.999, 11.322], [5.773, -11.999, 11.322], [0.693, -4.8, 11.322], [1.27, -1.8, 11.322], [-3.002, -7.2, 11.322], [3.233, -8.4, 11.322], [3.81, -5.4, 11.322], [-0.462, -10.799, 11.322], [0.116, -7.8, 11.322], [6.35, -9.0, 11.322], [6.928, -6.0, 11.322], [2.656, -11.399, 11.322], [3.926, -13.199, 11.31], [4.503, -10.2, 11.31], [5.08, -7.2, 11.31], [5.658, -4.2, 11.31], [7.043, -13.799, 11.31], [7.621, -10.799, 11.31], [8.198, -7.8, 11.31], [-1.732, -9.0, 11.31], [-1.155, -6.0, 11.31], [-0.577, -3.0, 11.31], [11.316, -8.4, 11.31], [1.386, -9.6, 11.31], [1.963, -6.6, 11.31], [2.54, -3.6, 11.31], [7.043, -13.799, 9.194], [7.621, -10.799, 9.194], [8.198, -7.8, 9.194], [3.926, -13.199, 9.194], [-1.155, -6.0, 9.194], [-0.577, -3.0, 9.194], [11.316, -8.4, 9.194], [1.386, -9.6, 9.194], [1.963, -6.6, 9.194], [2.54, -3.6, 9.194], [-1.732, -9.0, 9.194], [4.503, -10.2, 9.194], [5.08, -7.2, 9.194], [5.658, -4.2, 9.194], [6.928, -6.0, 9.168], [2.656, -11.399, 9.168], [3.233, -8.4, 9.168], [3.81, -5.4, 9.168], [5.196, -14.999, 9.168], [5.773, -11.999, 9.168], [6.35, -9.0, 9.168], [1.27, -1.8, 9.168], [-3.002, -7.2, 9.168], [8.891, -12.599, 9.168], [9.468, -9.6, 9.168], [-0.462, -10.799, 9.168], [0.116, -7.8, 9.168], [0.693, -4.8, 9.168], [5.196, -14.999, 7.118], [5.773, -11.999, 7.118], [6.35, -9.0, 7.118], [6.928, -6.0, 7.118], [-3.002, -7.2, 7.118], [8.891, -12.599, 7.118], [9.468, -9.6, 7.118], [-0.462, -10.799, 7.118], [0.116, -7.8, 7.118], [0.693, -4.8, 7.118], [1.27, -1.8, 7.118], [2.656, -11.399, 7.118], [3.233, -8.4, 7.118], [3.81, -5.4, 7.118], [5.08, -7.2, 7.018], [5.658, -4.2, 7.018], [1.386, -9.6, 7.018], [1.963, -6.6, 7.018], [8.198, -7.8, 7.018], [3.926, -13.199, 7.018], [4.503, -10.2, 7.018], [-0.577, -3.0, 7.018], [11.316, -8.4, 7.018], [7.043, -13.799, 7.018], [7.621, -10.799, 7.018], [2.54, -3.6, 7.018], [-1.732, -9.0, 7.018], [-1.155, -6.0, 7.018]]}}], "notes_on_the_results": {"notes": ["the sheet is polar, so its ionisation energy and affinity are those of the side that faces the contact; on the free sheet's far side the vacuum level differs from that side's by −0.71 eV, in r²SCAN"]}, "run_times": ["starting structure from the learned potential PET-MAD, 2 runs (185 to 213 atoms): 111 to 125 s each on 16 vCPUs (AMD EPYC).", "r²SCAN+rVV10 relaxation in our DFT code, 2 runs (185 to 213 atoms): 1,271 to 1,396 s each on 60 vCPUs (AMD EPYC, Intel Xeon).", "r²SCAN+rVV10 single point in our DFT code, 2 runs (185 to 213 atoms): 411 to 687 s each on 60 vCPUs (AMD EPYC, Intel Xeon).", "r²SCAN+rVV10 single points on the whole and its two parts in our DFT code, 2 runs (185 to 213 atoms): 410 to 489 s each on 60 vCPUs (AMD EPYC)."]}